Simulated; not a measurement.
{"series": "added HX (3.3 per nm², or 1/2 for each (1×1) cell of the unreconstructed face), on Si₀.₅Ge₀.₅(100)-(2×1), with one H on each dimer atom", "what_changes": "the halogen X", "about": "These values are gathered from the members' own records, and the series may have further members that aren't given here. A pair of members is compared in the methods that have both. The methods disagree on it if two put it in opposite orders, each by more than any stated margin, and it's otherwise too close to tell if one is within that margin. Signs are counted likewise. A percentage is null where the mean size is within the margin. Agreement between methods doesn't show that they're right.", "quantities": [{"quantity": "the mean energy of HX(g) → HX(surface, split or whole), in eV", "methods_and_checks": ["r²SCAN+rVV10, on the lowest structures that a search on learned potentials and DFT's relaxations found. A mean or a change counts from the starting surface. RPBE, rev-vdW-DF2 and HSE06 are single points on the r²SCAN+rVV10 structures and lattice, and of those only rev-vdW-DF2 has dispersion. The cell keeps the untreated lattice, so a modified layer can be strained. Energies have no zero-point, thermal or spin–orbit terms, and none is a barrier. Against measurements, r²SCAN+rVV10 overbound atoms on metals by a mean 12% of their bonds (28% for halogens), where RPBE erred by 5%, and its shifts of levels were off by 38%. Both missed our marks. No binding energy was checked on a semiconductor."], "members": [{"member": "F", "note": "Back bonds broken in the cell: 5. Added atoms that lie beneath a neighbour: 0. Atoms other than H, N, O, S and halogens that lie over 1.2 Å from the starting places that they best match: 1 Si (up to 5.7 Å; 1 lifted by over 1.5 Å, and at most 2.4). Still whole: 0 of the 4 HF. New bonds among the surface's own atoms: 1 Ge–Si.", "r²SCAN+rVV10": -1.34, "RPBE": -0.87, "rev-vdW-DF2": -1.19, "HSE06": -1.09}, {"member": "Cl", "note": "Back bonds broken in the cell: 5. Added atoms that lie beneath a neighbour: 0. Atoms other than H, N, O, S and halogens that lie over 1.2 Å from the starting places that they best match: 1 Si (up to 5.6 Å; 1 lifted by over 1.5 Å, and at most 2.4). Still whole: 0 of the 4 HCl. New bonds among the surface's own atoms: 1 Ge–Si.", "r²SCAN+rVV10": -0.92, "RPBE": -0.42, "rev-vdW-DF2": -0.82, "HSE06": -0.66}], "agreement": {"margin": 0.03, "all methods": {"on_each_member's_sign": {"agree": 2, "disagree": 0}, "on_each_pair's_order": {"agree": 1, "disagree": 0}}, "RPBE against r²SCAN+rVV10": {"on_each_member's_sign": {"agree": 2, "disagree": 0}, "on_each_pair's_order": {"agree": 1, "disagree": 0}, "mean_difference": 0.485, "mean_absolute_difference_as_percent_of_the_mean_size": 42.9, "mean_absolute_difference_in_changes_between_members_as_percent_of_their_mean_size": 7.1}, "rev-vdW-DF2 against r²SCAN+rVV10": {"on_each_member's_sign": {"agree": 2, "disagree": 0}, "on_each_pair's_order": {"agree": 1, "disagree": 0}, "mean_difference": 0.125, "mean_absolute_difference_as_percent_of_the_mean_size": 11.1, "mean_absolute_difference_in_changes_between_members_as_percent_of_their_mean_size": 11.9}, "HSE06 against r²SCAN+rVV10": {"on_each_member's_sign": {"agree": 2, "disagree": 0}, "on_each_pair's_order": {"agree": 1, "disagree": 0}, "mean_difference": 0.255, "mean_absolute_difference_as_percent_of_the_mean_size": 22.6, "mean_absolute_difference_in_changes_between_members_as_percent_of_their_mean_size": 2.4}}}, {"quantity": "the rise of the vacuum level over the slab's inside, in eV", "methods_and_checks": ["r²SCAN+rVV10, on the lowest structures that a search on learned potentials and DFT's relaxations found. A mean or a change counts from the starting surface. RPBE, rev-vdW-DF2 and HSE06 are single points on the r²SCAN+rVV10 structures and lattice, and of those only rev-vdW-DF2 has dispersion. The cell keeps the untreated lattice, so a modified layer can be strained. Energies have no zero-point, thermal or spin–orbit terms, and none is a barrier. Against measurements, r²SCAN+rVV10 overbound atoms on metals by a mean 12% of their bonds (28% for halogens), where RPBE erred by 5%, and its shifts of levels were off by 38%. Both missed our marks. No binding energy was checked on a semiconductor. A rebuilt layer's shift of levels depends on the structure that its search ended in, which all the methods share. In 76 such layers a second search moved it by a mean 22% (0.24 eV) in r²SCAN+rVV10, and by up to 2 eV, with a change of sign. It moved 78 plain overlayers' shifts by a mean 4%, and seven of those by 0.05 to 0.5 eV."], "members": [{"member": "F", "r²SCAN+rVV10": 0.5, "RPBE": 0.47, "rev-vdW-DF2": 0.49, "HSE06": 0.54}, {"member": "Cl", "r²SCAN+rVV10": 0.44, "RPBE": 0.42, "rev-vdW-DF2": 0.42, "HSE06": 0.48}], "agreement": {"margin": 0.03, "all methods": {"on_each_member's_sign": {"agree": 2, "disagree": 0}, "on_each_pair's_order": {"agree": 1, "disagree": 0}}, "RPBE against r²SCAN+rVV10": {"on_each_member's_sign": {"agree": 2, "disagree": 0}, "on_each_pair's_order": {"agree": 1, "disagree": 0}, "mean_difference": -0.025, "mean_absolute_difference_as_percent_of_the_mean_size": 5.3, "mean_absolute_difference_in_changes_between_members_as_percent_of_their_mean_size": 16.7}, "rev-vdW-DF2 against r²SCAN+rVV10": {"on_each_member's_sign": {"agree": 2, "disagree": 0}, "on_each_pair's_order": {"agree": 1, "disagree": 0}, "mean_difference": -0.015, "mean_absolute_difference_as_percent_of_the_mean_size": 3.2, "mean_absolute_difference_in_changes_between_members_as_percent_of_their_mean_size": 16.7}, "HSE06 against r²SCAN+rVV10": {"on_each_member's_sign": {"agree": 2, "disagree": 0}, "on_each_pair's_order": {"agree": 1, "disagree": 0}, "mean_difference": 0.04, "mean_absolute_difference_as_percent_of_the_mean_size": 8.5, "mean_absolute_difference_in_changes_between_members_as_percent_of_their_mean_size": 0.0}}}, {"quantity": "the energy to take off SiX₃(g), in eV", "methods_and_checks": ["r²SCAN+rVV10. Each value is one local removal from the lowest structure that a search found, with ligands from within 5 Å. What stays behind was only relaxed, so a value is an upper bound, and can jump by several eV between members with the atom that was within reach and how well its hole heals. All the methods share those structures, so their agreement doesn't make such a jump a trend in etching. None has been checked against a measurement. RPBE, rev-vdW-DF2 and HSE06 are single points on the r²SCAN+rVV10 structures and lattice, and of those only rev-vdW-DF2 has dispersion. The cell keeps the untreated lattice, so a modified layer can be strained. Energies have no zero-point, thermal or spin–orbit terms, and none is a barrier."], "members": [{"member": "F", "note": "Bonds cut: 1 Ge–Si. It had 3 of its 3 ligands already.", "r²SCAN+rVV10": 3.09, "RPBE": 2.5, "rev-vdW-DF2": 2.98, "HSE06": 2.9}, {"member": "Cl", "note": "Bonds cut: 1 Ge–Si. It had 3 of its 3 ligands already.", "r²SCAN+rVV10": 2.95, "RPBE": 2.06, "rev-vdW-DF2": 2.88, "HSE06": 2.58}], "agreement": {"margin": 0.03, "all methods": {"on_each_member's_sign": {"agree": 2, "disagree": 0}, "on_each_pair's_order": {"agree": 1, "disagree": 0}}, "RPBE against r²SCAN+rVV10": {"on_each_member's_sign": {"agree": 2, "disagree": 0}, "on_each_pair's_order": {"agree": 1, "disagree": 0}, "mean_difference": -0.74, "mean_absolute_difference_as_percent_of_the_mean_size": 24.5, "mean_absolute_difference_in_changes_between_members_as_percent_of_their_mean_size": 214.3}, "rev-vdW-DF2 against r²SCAN+rVV10": {"on_each_member's_sign": {"agree": 2, "disagree": 0}, "on_each_pair's_order": {"agree": 1, "disagree": 0}, "mean_difference": -0.09, "mean_absolute_difference_as_percent_of_the_mean_size": 3.0, "mean_absolute_difference_in_changes_between_members_as_percent_of_their_mean_size": 28.6}, "HSE06 against r²SCAN+rVV10": {"on_each_member's_sign": {"agree": 2, "disagree": 0}, "on_each_pair's_order": {"agree": 1, "disagree": 0}, "mean_difference": -0.28, "mean_absolute_difference_as_percent_of_the_mean_size": 9.3, "mean_absolute_difference_in_changes_between_members_as_percent_of_their_mean_size": 128.6}}}, {"quantity": "the energy to take off GeH₂(g), in eV", "methods_and_checks": ["r²SCAN+rVV10. Each value is one local removal from the lowest structure that a search found, with ligands from within 5 Å. What stays behind was only relaxed, so a value is an upper bound, and can jump by several eV between members with the atom that was within reach and how well its hole heals. All the methods share those structures, so their agreement doesn't make such a jump a trend in etching. None has been checked against a measurement. RPBE, rev-vdW-DF2 and HSE06 are single points on the r²SCAN+rVV10 structures and lattice, and of those only rev-vdW-DF2 has dispersion. The cell keeps the untreated lattice, so a modified layer can be strained. Energies have no zero-point, thermal or spin–orbit terms, and none is a barrier."], "members": [{"member": "F", "note": "Bonds cut: 2 Ge–Si. It had 2 of its 2 ligands already.", "r²SCAN+rVV10": 3.11, "RPBE": 1.92, "rev-vdW-DF2": 2.64, "HSE06": 2.7}, {"member": "Cl", "note": "Bonds cut: 2 Ge–Si. It had 2 of its 2 ligands already.", "r²SCAN+rVV10": 3.07, "RPBE": 1.9, "rev-vdW-DF2": 2.61, "HSE06": 2.67}], "agreement": {"margin": 0.03, "all methods": {"on_each_member's_sign": {"agree": 2, "disagree": 0}, "on_each_pair's_order": {"agree": 0, "disagree": 0, "too_close_to_tell": 1}}, "RPBE against r²SCAN+rVV10": {"on_each_member's_sign": {"agree": 2, "disagree": 0}, "on_each_pair's_order": {"agree": 0, "disagree": 0, "too_close_to_tell": 1}, "mean_difference": -1.18, "mean_absolute_difference_as_percent_of_the_mean_size": 38.2, "mean_absolute_difference_in_changes_between_members_as_percent_of_their_mean_size": 50.0}, "rev-vdW-DF2 against r²SCAN+rVV10": {"on_each_member's_sign": {"agree": 2, "disagree": 0}, "on_each_pair's_order": {"agree": 0, "disagree": 0, "too_close_to_tell": 1}, "mean_difference": -0.465, "mean_absolute_difference_as_percent_of_the_mean_size": 15.0, "mean_absolute_difference_in_changes_between_members_as_percent_of_their_mean_size": 25.0}, "HSE06 against r²SCAN+rVV10": {"on_each_member's_sign": {"agree": 2, "disagree": 0}, "on_each_pair's_order": {"agree": 0, "disagree": 0, "too_close_to_tell": 1}, "mean_difference": -0.405, "mean_absolute_difference_as_percent_of_the_mean_size": 13.1, "mean_absolute_difference_in_changes_between_members_as_percent_of_their_mean_size": 25.0}}}, {"quantity": "the energy to take off SiX₄(g), in eV", "methods_and_checks": ["r²SCAN+rVV10. Each value is one local removal from the lowest structure that a search found, with ligands from within 5 Å. What stays behind was only relaxed, so a value is an upper bound, and can jump by several eV between members with the atom that was within reach and how well its hole heals. All the methods share those structures, so their agreement doesn't make such a jump a trend in etching. None has been checked against a measurement. RPBE, rev-vdW-DF2 and HSE06 are single points on the r²SCAN+rVV10 structures and lattice, and of those only rev-vdW-DF2 has dispersion. The cell keeps the untreated lattice, so a modified layer can be strained. Energies have no zero-point, thermal or spin–orbit terms, and none is a barrier."], "members": [{"member": "F", "note": "Bonds cut: 1 Ge–Si and 1 Si–F. It had 3 of its 4 ligands, and took 1 from other atoms. With the rest in its lowest known form it would be -0.04 eV in r²SCAN+rVV10.", "r²SCAN+rVV10": 1.68, "RPBE": 0.9, "rev-vdW-DF2": 1.37, "HSE06": 1.38}, {"member": "Cl", "note": "Bonds cut: 1 Ge–Si and 1 Si–Cl. It had 3 of its 4 ligands, and took 1 from other atoms. With the rest in its lowest known form it would be 0.50 eV in r²SCAN+rVV10.", "r²SCAN+rVV10": 2.22, "RPBE": 0.96, "rev-vdW-DF2": 1.9, "HSE06": 1.68}], "agreement": {"margin": 0.03, "all methods": {"on_each_member's_sign": {"agree": 2, "disagree": 0}, "on_each_pair's_order": {"agree": 1, "disagree": 0}}, "RPBE against r²SCAN+rVV10": {"on_each_member's_sign": {"agree": 2, "disagree": 0}, "on_each_pair's_order": {"agree": 1, "disagree": 0}, "mean_difference": -1.02, "mean_absolute_difference_as_percent_of_the_mean_size": 52.3, "mean_absolute_difference_in_changes_between_members_as_percent_of_their_mean_size": 88.9}, "rev-vdW-DF2 against r²SCAN+rVV10": {"on_each_member's_sign": {"agree": 2, "disagree": 0}, "on_each_pair's_order": {"agree": 1, "disagree": 0}, "mean_difference": -0.315, "mean_absolute_difference_as_percent_of_the_mean_size": 16.2, "mean_absolute_difference_in_changes_between_members_as_percent_of_their_mean_size": 1.9}, "HSE06 against r²SCAN+rVV10": {"on_each_member's_sign": {"agree": 2, "disagree": 0}, "on_each_pair's_order": {"agree": 1, "disagree": 0}, "mean_difference": -0.42, "mean_absolute_difference_as_percent_of_the_mean_size": 21.5, "mean_absolute_difference_in_changes_between_members_as_percent_of_their_mean_size": 44.4}}}, {"quantity": "the energy to take off GeX₄(g), in eV", "methods_and_checks": ["r²SCAN+rVV10. Each value is one local removal from the lowest structure that a search found, with ligands from within 5 Å. What stays behind was only relaxed, so a value is an upper bound, and can jump by several eV between members with the atom that was within reach and how well its hole heals. All the methods share those structures, so their agreement doesn't make such a jump a trend in etching. None has been checked against a measurement. RPBE, rev-vdW-DF2 and HSE06 are single points on the r²SCAN+rVV10 structures and lattice, and of those only rev-vdW-DF2 has dispersion. The cell keeps the untreated lattice, so a modified layer can be strained. Energies have no zero-point, thermal or spin–orbit terms, and none is a barrier."], "members": [{"member": "F", "note": "Bonds cut: 2 Ge–Ge, 1 Ge–Si, 1 Ge–H and 4 Si–F. It had none of its 4 ligands, and took 4 from other atoms. With the rest in its lowest known form it would be 4.24 eV in r²SCAN+rVV10.", "r²SCAN+rVV10": 6.33, "RPBE": 5.12, "rev-vdW-DF2": 5.88, "HSE06": 5.9}, {"member": "Cl", "note": "Bonds cut: 2 Ge–Ge, 1 Ge–Si, 1 Ge–H and 4 Si–Cl. It had none of its 4 ligands, and took 4 from other atoms. With the rest in its lowest known form it would be 2.16 eV in r²SCAN+rVV10.", "r²SCAN+rVV10": 4.25, "RPBE": 2.81, "rev-vdW-DF2": 3.85, "HSE06": 3.61}], "agreement": {"margin": 0.03, "all methods": {"on_each_member's_sign": {"agree": 2, "disagree": 0}, "on_each_pair's_order": {"agree": 1, "disagree": 0}}, "RPBE against r²SCAN+rVV10": {"on_each_member's_sign": {"agree": 2, "disagree": 0}, "on_each_pair's_order": {"agree": 1, "disagree": 0}, "mean_difference": -1.32, "mean_absolute_difference_as_percent_of_the_mean_size": 25.0, "mean_absolute_difference_in_changes_between_members_as_percent_of_their_mean_size": 11.1}, "rev-vdW-DF2 against r²SCAN+rVV10": {"on_each_member's_sign": {"agree": 2, "disagree": 0}, "on_each_pair's_order": {"agree": 1, "disagree": 0}, "mean_difference": -0.425, "mean_absolute_difference_as_percent_of_the_mean_size": 8.0, "mean_absolute_difference_in_changes_between_members_as_percent_of_their_mean_size": 2.4}, "HSE06 against r²SCAN+rVV10": {"on_each_member's_sign": {"agree": 2, "disagree": 0}, "on_each_pair's_order": {"agree": 1, "disagree": 0}, "mean_difference": -0.535, "mean_absolute_difference_as_percent_of_the_mean_size": 10.1, "mean_absolute_difference_in_changes_between_members_as_percent_of_their_mean_size": 10.1}}}]}